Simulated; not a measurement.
{"formula": "Ba2ScGaSe5", "space_group": "Cmc2_1", "property": "effective masses", "method": {"name": "r²SCAN+rVV10 without spin–orbit coupling or phonons, as the bare bands' conductivity masses, averaged over each edge's carriers at 300 K", "program": "The DFT code and BoltzTraP2 26.3.1", "known_error": "In our tests against HSE06 with spin–orbit coupling, r²SCAN's mean masses were 8% off for the electrons of 12 semiconductors and 13% off for the holes of nine, which were mostly too light."}, "notes": ["A carrier's mass is the harmonic mean over directions.", "The distance to the next band is the least at one k-point, among the states within 0.1 eV of the edge.", "The remaining notes are on the crystal's structure and ground state.", "The gap in r²SCAN+rVV10 is typically 20 to 30% too narrow, by our tests."], "structure": {"cell": {"a": 4.107, "b": 18.608, "c": 13.159}, "sites": [["Ba", "4a", 0, 0.1216, 0], ["Ba", "4a", 0, 0.131, 0.3673], ["Sc", "4a", 0, 0.2073, 0.6631], ["Ga", "4a", 0, 0.4395, 0.2556], ["Se", "4a", 0, 0.05, 0.6501], ["Se", "4a", 0, 0.296, 0.0307], ["Se", "4a", 0, 0.3122, 0.3079], ["Se", "4a", 0, 0.3459, 0.6813], ["Se", "4a", 0, 0.5008, 0.4118]], "relaxed_in": "r²SCAN+rVV10", "starting_structure": "a calculated one from the Alexandria database"}, "values": {"electron_mass_mₑ": 0.31, "electron_masses_by_direction_mₑ": {"along a": 0.17, "along c": 0.38, "along b": 0.89}, "electron_density_of_states_mass_mₑ": 0.35, "effective_density_of_conduction_states_at_300_K_per_cm3": 5.3e+18, "conduction_bottom_at": "Γ", "distance_to_the_next_conduction_band_eV": 0.21, "hole_mass_mₑ": 1.2, "hole_masses_by_direction_mₑ": {"along b": 0.65, "along c": 1.8, "along a": 2.2}, "hole_density_of_states_mass_mₑ": 1.5, "effective_density_of_valence_states_at_300_K_per_cm3": 4.7e+19, "valence_top_at": "Γ", "distance_to_the_next_valence_band_eV": 0.0}, "ground_state": {"method": "r²SCAN+rVV10", "program": "dft", "energy_above_hull_meV_per_atom": 4, "magnetic_order": "none"}, "run_times": {"this_property": ["r²SCAN+rVV10 single point with band energies, 6 runs (18 atoms, 20 k-points): from 23 s (bands at 28 k-points) to 2.2 min (bands at 320 k-points) on 16 vCPUs (AMD EPYC), summing to 7.2 min.", "BoltzTraP2, band interpolation and Boltzmann transport (18 atoms, 9 bands, 410 irreducible k-points): 19 s on 4 vCPUs (AMD EPYC).", "Together these used 2.0 vCPU-hours."]}}